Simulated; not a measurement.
{"formula": "YIrGe", "space_group": "P-62m", "property": "Bader charges", "method": {"name": "r²SCAN, with Bader's analysis of the density", "program": "our DFT code", "known_error": "In our tests on over 100 crystals, our DFT code's and VASP's mean charges of an element differed by 0.01 e in the median, and by about 0.3 e at most, in perchlorates, where our DFT code's match a calculation with all the electrons."}, "notes": ["Sites are numbered by element in the order of the structure's list, and are given only where an element's atoms differ by 0.05 e or more.", "A Bader charge is not an oxidation state: in a salt it's usually smaller, and in an alloy it also counts how the atoms share the space.", "Our own script averages the atoms' charges, and gives any maximum of the density on a bond between two like atoms of a non-metal or metalloid to those atoms.", "Electrons between the atoms, as in an electride, count as an atom's unless the density has a maximum there.", "The values leave out spin–orbit coupling."], "caution": "The crystal's structure or ground state is in some doubt; see the notes after the results.", "values": {"mean_charges_e": {"Y": 1.71, "Ir": -1.1, "Ge": -0.6}, "charges_of_unlike_sites_e": {"Ge1": 0.11, "Ge2": -0.96}, "mean_basin_volumes_Å3": {"Y": 14.1, "Ir": 22.6, "Ge": 18.4}}, "structure": {"cell": {"a": 6.885, "c": 4.028}, "sites": [["Y", "3f", 0.4173, 0, 0], ["Ir", "3g", 0.7625, 0, 0.5], ["Ge", "1a", 0, 0, 0], ["Ge", "2d", "1/3", "2/3", 0.5]], "relaxed_in": "r²SCAN", "starting_structure": "a calculated one from the Open Quantum Materials Database"}, "ground_state": {"method": "r²SCAN", "program": "our DFT code", "energy_above_hull_meV_per_atom": 32, "magnetic_order": "none"}, "notes_on_the_results": {"notes": ["The remaining notes are on the crystal's structure and ground state.", "The crystal lies 32 meV per atom above another structure of this formula, one from the Materials Project in space group Pnma."]}, "run_times": {"this_property": ["Our DFT code, r²SCAN single point with Bader charges (9 atoms, 588 k-points): 20 s on 4 vCPUs (AMD EPYC)."]}}